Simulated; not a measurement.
{"formula": "Ca12As5N2", "space_group": "C2/m", "property": "plasma frequency and Fermi velocity", "method": {"name": "r²SCAN+rVV10", "program": "The DFT code and BoltzTraP2 26.3.1", "known_error": "In our tests on 28 metals, its plasma frequencies missed the measured ones by 13% in the median and were mostly too high, most of all in the magnets Fe and FeSn, at 1.7 and 2.6 times the measured."}, "notes": ["BoltzTraP2 interpolated the bands from 296 irreducible k-points. The sums over the Fermi surface are at 300 K, without spin–orbit coupling. The plasma frequency is Drude's, unscreened. All electrons are taken to have one mean free path λ, which isn't calculated. Correlations that make electrons heavier are left out.", "These are the figures of the magnetic order that is given, and can change much with that order.", "The remaining notes are on the crystal's structure and ground state.", "r²SCAN+rVV10 can give a metal moments that are too large, or that the real one lacks, and can choose the wrong order."], "structure": {"cell": {"a": 16.049, "b": 7.351, "c": 9.103, "beta": 106.48}, "sites": [["Ca", "4i", 0.0033, 0, 0.3265], ["Ca", "4i", 0.4987, 0, 0.3191], ["Ca", "8j", 0.1511, 0.2488, 0.0736], ["Ca", "8j", 0.1602, 0.2552, 0.581], ["As", "2a", 0, 0, 0], ["As", "4i", 0.3088, 0, 0.1515], ["As", "4i", 0.3146, 0, 0.6625], ["N", "4h", 0, 0.2481, 0.5]], "relaxed_in": "r²SCAN+rVV10", "starting_structure": "a calculated one from the Alexandria database"}, "values": {"plasma_frequency_eV": 1.06, "rms_fermi_velocity_1e5_m_per_s": 1.92, "resistivity_times_mean_free_path_1e-16_ohm_m2": 95.5, "lowest_plasma_frequency_eV": 0.77, "highest_plasma_frequency_eV": 1.32, "resistivity_times_mean_free_path_along_best_axis_1e-16_ohm_m2": 59.3, "resistivity_times_mean_free_path_along_worst_axis_1e-16_ohm_m2": 189, "spin_polarisation_of_current_percent": 39}, "ground_state": {"method": "r²SCAN+rVV10", "program": "dft", "energy_above_hull_meV_per_atom": 102, "magnetic_order": "ferromagnetic", "kind_of_order_is_decided_in_this_method": false}, "notes_on_the_results": {"notes": ["The plasma frequency is 1.32 eV along b, 1.02 at 28° from the normal to the ab plane and 0.77 at 3° from [10−1], with a root mean square of 1.06.", "The resistivity times λ is 59.3 × 10⁻¹⁶ Ω m² along b, 108 at 27° from [101] and 189 at 5° from [10−1], with a harmonic mean of 95.5.", "The mean plasma frequency is 0.89 eV for the majority spin and 0.59 eV for the minority spin, which add in squares. In these sums the two spins have 0.30 and 0.02 states per eV and atom, with root-mean-square velocities of 1.64 and 4.83 × 10⁵ m/s. With one relaxation time, the current's spin polarisation is 39%, in favour of the majority spin."]}, "run_times": {"this_property": ["r²SCAN+rVV10 single point with band energies, 5 runs (19 atoms, 200 k-points, spin-polarised): from 50 s (bands at 296 k-points) to 2.7 min (bands at 320 k-points) on 16 vCPUs, summing to 8.9 min.", "BoltzTraP2, band interpolation and Boltzmann transport, 3 runs (19 atoms, 8 bands): from 2 s (40 irreducible k-points) to 2 s (296 irreducible k-points) on 4 vCPUs (Intel Xeon), summing to 6 s.", "Together these used 2.4 vCPU-hours."]}}